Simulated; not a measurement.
{"defect": "Ga in place of Hf", "place": "2.1 Å into the amorphous HfO₂ from interface 2, amorphous InGaZn₄O₇ over amorphous HfO₂", "stack": "amorphous HfO₂ on amorphous InGaZn₄O₇", "series": ["Ga on the Hf site of amorphous HfO₂ in a stack of amorphous HfO₂ on amorphous InGaZn₄O₇, by its depth at interface 2, amorphous InGaZn₄O₇ over amorphous HfO₂"], "model": "The clean cell has 263 atoms and is 11.0 × 11.0 Å in the plane. It repeats 14 Å of amorphous InGaZn₄O₇ and 12 Å of amorphous HfO₂, with no vacuum. The periodic stack has 14 Å of amorphous InGaZn₄O₇ and 12 Å of amorphous HfO₂, with two abrupt interfaces and no hydrogen. Both glasses were melted and quenched together, with walls to keep their cations from mixing, on the learned potential NEP89, and then annealed on the learned potential PET-MAD, while a restraint kept the layers from polarising along the normal. This one was chosen from 10 that r²SCAN relaxed, by their energies, gaps, built-in fields and odd coordinations. r²SCAN aged it by keeping whichever of 560 local disturbances lowered it, and relaxed its atoms and its period at a fixed area. It is one model of many possible local structures.", "method": "Plane-wave PAW DFT in our DFT code, with waves that fade out about a cutoff of 510 eV and end at 561, the one k-point (¼, ¼, ¼) and 0.01 eV of Gaussian smearing. The meta-GGA r²SCAN and the screened hybrid HSE06 each relaxed all the atoms, at a fixed lattice. The learned potential PET-MAD, which knows no charge, relaxed 44 starts near this site and proposed 15 forms. Rough neutral single points, and then the relaxed states' orbitals, suggested which charges could be stable with the Fermi level between about -0.2 and 4.1 eV on HSE06's scale below. No charge past ±4 was tried, nor past ±2 in a cell that differs from the clean one only by an O atom or an added H. r²SCAN relaxed the likeliest forms, and some that were built by rule, with the charge +3, +2, +1, 0 or −1. In each charge that it held, it also relaxed any new form among the lowest two that another learned potential found from those forms and 32 or more distortions. That search had two rounds, whose starts and forms are counted together, repeats included. The second had more and other distortions, and handed up to twice as many forms to r²SCAN. HSE06 relaxed the lowest of them and further starts, with the charge +3, +2, +1, 0 or −1. Each charge's lowest state was then solved again, in every functional, with a free spin and a search for lower electronic states. A charge counts only if it stays at the defect. Its periodic images are removed by this study's own solution of Komsa and Pasquarello's model, with a Gaussian charge and a fitted dipole between layers of calculated permittivity, lined up at the far atoms. As a check, HSE06 relaxed each state again in a cell of twice the area, without that search. A layer's band edges are calculated apart, in the same functional on a k-mesh, and lined up by the potential at its inner atoms. They are the bulk material's, and lack a thin layer's confinement, though a monolayer's are those of the lone sheet. A crystal's have r²SCAN's shift from spin–orbit coupling, which nothing else has, and a glass's lie in the tails of its bands. No energy has vibrations or temperature.", "known_errors": "Against 10 measured levels of dangling bonds at Si and SiC under SiO₂, HSE06 was 0.58 eV off on average (28% of the gap). That failed our check, as it did no better between like cases than predicting no change. On Si its +1/0 levels were on average 0.31 eV too low (28%), and its 0/−1 levels 0.13 eV too high (12%). On SiC those of a C adatom over a second-layer C, which may not be the measured centre, were 2.01 eV too high (62%). Against 46 measured levels of main-group defects in bulk crystals, placed in the middle of such stacks' channels, HSE06 gave a value for 43, and was 0.13 eV off on average (7% of the gap). That missed our marks, but beat predicting no change between like cases. Against 24 measured levels of transition metals placed likewise, HSE06 was 0.18 eV off on average (13% of the gap). That passed our check. Against 9 measured levels in insulators, which are less surely assigned, HSE06 gave a value for 7, and was 0.54 eV off on average (8% of the insulator's calculated gap), mostly too low. That missed our marks, but beat predicting no change between like cases. Against 36 measured valence offsets at insulators, HSE06 was 0.73 eV off on average (36% of their size), mostly too low. That missed our marks, but beat predicting no change between like cases. HSE06's isotropic hyperfine couplings were a median of 22% from 9 measured ones. That missed our marks, but beat predicting no change between like cases. A 4×4 k-mesh moved r²SCAN's formation energies of seven defects by up to 0.03 eV (about 1%) in a stack on Si that is 12 Å wide, and a Si vacancy's by 0.18 eV (about 5%) in one of 11 Å. The search for forms had one round unless the method says two, and it can miss a lower one, above all in a glass. After one round, a harder search put some charge over 0.1 eV lower in r²SCAN in 18 of 70 random defects, by 0.55 eV on average (19% of those formation energies) and up to 1.3. After two, a third round did so in 8 of 50 others, by 0.47 eV on average (23% of those formation energies) and up to 1.0. A state with fewer than two unpaired electrons had our DFT code's light search for lower electronic states, and its standard one lowered none of 180 such states. In 139 defects, VASP's r²SCAN levels on the same structures differed by 0.02 eV on average (0.8% of the first layer's HSE06 gap).", "notes": ["In charge −1 the atoms ended in different forms in HSE06 and r²SCAN, so part of their difference is one of structure.", "In HSE06's charge +2 and +1 the stack's own anions have bonded to each other (O202–O231), which takes two holes. A level that makes such a bond may be the stack's own, and the search reaches it beside only some defects.", "The defect may have further levels in its own layer's wider gap, since a charge whose orbital lies in the bands of amorphous InGaZn₄O₇ can't be kept on it here.", "A level within about 1 eV of an edge of amorphous HfO₂ may be that of a carrier which the glass traps by itself, beside the defect."], "conventions": "Edges, levels and orbitals count from each functional's own valence edge of amorphous InGaZn₄O₇, where that layer comes nearest to the defect. A formation energy has the Fermi level there, and exchanges atoms with α-Ga and hcp Hf. A solid element has its r²SCAN structure, a dense k-mesh, and no spin unless it's Cr, Mn, Fe, Co or Ni. A hybrid's energy for a metal is a doubtful zero, as the program often warned there of an unstable state, and its search lowered Co and Ni by 0.1 to 0.3 eV an atom. Atoms keep their numbers in the clean stack. The near atoms' places count from the defect's centre, with z across the layers. Each is at its periodic image nearest that, so a bond may cross the cell's edge. An IAO charge is an atom's charge in our DFT code's intrinsic atomic orbitals. A distortion includes any shift of whole layers against each other, which so small a cell can exaggerate.", "the_site_in_the_clean_stack_in_HSE06": {"atoms": [{"atom": "Hf147", "bonds_angstrom": ["O 2.085", "O 2.124", "O 2.131", "O 2.146", "O 2.206", "O 2.241", "O 2.322", "O 2.442"], "iao_charge": 1.51}]}, "band_edges_eV": {"HSE06": {"amorphous InGaZn₄O₇": {"valence": 0.0, "conduction": 2.47}, "amorphous HfO₂": {"valence": 0.04, "conduction": 5.59}}, "HISS": {"amorphous InGaZn₄O₇": {"valence": 0.0, "conduction": 3.4}, "amorphous HfO₂": {"valence": 0.01, "conduction": 6.37}}, "TASK": {"amorphous InGaZn₄O₇": {"valence": 0.0, "conduction": 2.25}, "amorphous HfO₂": {"valence": -0.15, "conduction": 5.17}}, "r²SCAN": {"amorphous InGaZn₄O₇": {"valence": 0.0, "conduction": 1.32}, "amorphous HfO₂": {"valence": -0.08, "conduction": 4.37}}}, "lowest held charges as the Fermi level rises through the gap of amorphous InGaZn₄O₇": {"HSE06": ["+2", "+1", "−1"], "HISS": ["+2", "+1", "−1"], "TASK": ["+2", "+1", "−1"], "r²SCAN": ["+2", "+1", "−1"]}, "charge_transition_levels": [{"charges": "+2/+1", "eV": {"HSE06": 1.14, "HISS": 1.56, "TASK": 0.2, "r²SCAN": 0.25}, "against amorphous InGaZn₄O₇": {"in the gap": ["HSE06", "HISS", "TASK", "r²SCAN"]}, "in_HSE06": {"both_charges_can_be_the_lowest": true, "mass_weighted_distortion_angstrom_root_u": 7.5, "note": "The two charges differ in their bonds, so the distortion and any relaxation energy include that rebonding, which may have a barrier.", "from the edges of amorphous InGaZn₄O₇, eV": {"over_valence": 1.14, "under_conduction": 1.34}, "from the edges of amorphous HfO₂, eV": {"over_valence": 1.1, "under_conduction": 4.46}, "at the fixed atoms of charge +2": {"vertical_level_eV": 2.91, "relaxation_energy_eV": 1.78}, "eV in a cell of twice the area": 1.11}}, {"charges": "+1/0", "eV": {"HSE06": 2.45, "HISS": 3.0, "TASK": 1.25, "r²SCAN": 1.26}, "against amorphous InGaZn₄O₇": {"in the gap": ["HSE06", "HISS", "TASK", "r²SCAN"]}, "in_HSE06": {"both_charges_can_be_the_lowest": false, "mass_weighted_distortion_angstrom_root_u": 9.0, "note": "The two charges differ in their bonds, so the distortion and any relaxation energy include that rebonding, which may have a barrier.", "note_on_the_distortion": "Its largest move is O122's, about 14 Å from the defect, and may be a rearrangement of the stack's own. The atoms within 5 Å of the defect give 4.9 Å√u.", "from the edges of amorphous InGaZn₄O₇, eV": {"over_valence": 2.45, "under_conduction": 0.03}, "from the edges of amorphous HfO₂, eV": {"over_valence": 2.41, "under_conduction": 3.15}, "eV in a cell of twice the area": 2.39}}, {"charges": "+1/−1", "eV": {"HSE06": 1.87, "HISS": 2.34, "TASK": 0.96, "r²SCAN": 0.92}, "against amorphous InGaZn₄O₇": {"in the gap": ["HSE06", "HISS", "TASK", "r²SCAN"]}, "in_HSE06": {"both_charges_can_be_the_lowest": true, "mass_weighted_distortion_angstrom_root_u": 16.7, "note": "The two charges differ in their bonds, so the distortion and any relaxation energy include that rebonding, which may have a barrier.", "from the edges of amorphous InGaZn₄O₇, eV": {"over_valence": 1.87, "under_conduction": 0.6}, "from the edges of amorphous HfO₂, eV": {"over_valence": 1.83, "under_conduction": 3.72}, "eV in a cell of twice the area": 1.87}}, {"charges": "0/−1", "eV": {"HSE06": 1.3, "HISS": 1.68, "TASK": 0.67, "r²SCAN": 0.57}, "against amorphous InGaZn₄O₇": {"in the gap": ["HSE06", "HISS", "TASK", "r²SCAN"]}, "in_HSE06": {"both_charges_can_be_the_lowest": false, "mass_weighted_distortion_angstrom_root_u": 16.8, "note": "The two charges differ in their bonds, so the distortion and any relaxation energy include that rebonding, which may have a barrier.", "from the edges of amorphous InGaZn₄O₇, eV": {"over_valence": 1.3, "under_conduction": 1.17}, "from the edges of amorphous HfO₂, eV": {"over_valence": 1.26, "under_conduction": 4.29}, "eV in a cell of twice the area": 1.36}}], "U = E(q+1) + E(q−1) − 2E(q), in eV, by q": {"+1": {"HSE06": 1.31, "HISS": 1.44, "TASK": 1.05, "r²SCAN": 1.02}, "0": {"HSE06": -1.14, "HISS": -1.33, "TASK": -0.58, "r²SCAN": -0.69}}, "charge_states": [{"charge": "+2", "formation_energy_eV": {"HSE06": 3.72, "HISS": 3.22, "r²SCAN": 5.75}, "in_HSE06": {"net_spin_moment_mu_B": 1, "atoms": [{"atom": "Ga264", "bonds_angstrom": {"O255": 1.95, "O224": 1.976, "O242": 1.992, "O94": 2.005, "O99": 2.043, "O69": 2.076}, "iao_charge": 0.98}, {"atom": "O202", "bonds_angstrom": {"O231": 1.307, "Hf173": 2.197}, "bond_angles_degrees": [77.8], "iao_charge": -0.19, "iao_charge_in_the_clean_stack": -0.82}, {"atom": "O231", "bonds_angstrom": {"O202": 1.307, "Hf173": 2.307}, "bond_angles_degrees": [68.6], "iao_charge": -0.3, "iao_charge_in_the_clean_stack": -1.08}, {"atom": "In17", "bonds_angstrom": {"O105": 2.047, "O242": 2.108, "O249": 2.132, "O189": 2.158, "O99": 2.223}, "iao_charge": 1.17, "iao_charge_in_the_clean_stack": 1.13}, {"atom": "Zn30", "bonds_angstrom": {"O134": 1.884, "O226": 1.924, "O126": 1.996}, "bond_angles_degrees": [105.8, 109.2, 123.4], "iao_charge": 1.49, "iao_charge_in_the_clean_stack": 1.5}, {"atom": "Zn45", "bonds_angstrom": {"O257": 1.936, "O198": 1.945, "O249": 2.027}, "bond_angles_degrees": [112.5, 116.8, 117.6], "iao_charge": 1.51, "iao_charge_in_the_clean_stack": 1.5}, {"atom": "O242", "bonds_angstrom": {"Ga264": 1.992, "In17": 2.108, "Hf179": 2.116}, "bond_angles_degrees": [95.1, 113.3, 148.5], "iao_charge": -0.85, "iao_charge_in_the_clean_stack": -0.9}, {"atom": "Zn57", "bonds_angstrom": {"O260": 1.896, "O90": 1.917, "O141": 1.954}, "bond_angles_degrees": [91.4, 104.8, 150.3], "iao_charge": 1.48, "iao_charge_in_the_clean_stack": 1.48}], "new_bonds_angstrom": {"Ga3–O67": 2.14, "In17–O99": 2.22, "Zn59–O122": 2.29, "O69–Ga264": 2.08, "O82–Hf152": 2.52, "O94–Hf173": 2.32, "O94–Ga264": 2.01, "O99–Ga264": 2.04, "Hf179–O198": 2.55, "O202–O231": 1.31, "O224–Ga264": 1.98, "O242–Ga264": 1.99, "O255–Ga264": 1.95}, "broken_bonds_angstrom": {"In17–O202": 2.66, "Zn30–O231": 2.5, "Zn45–O242": 2.34, "Zn57–O231": 2.36, "O88–Hf152": 2.99, "O94–Hf178": 3.13}, "largest_move_of_a_host_atom_angstrom": {"within 5 Å": 1.28, "beyond": 0.67}, "hirshfeld_spins": {"O202": 0.47, "O231": 0.44}, "hyperfine_couplings_MHz": [{"atom": "O202", "isotope": "O-17", "isotropic": -47.3, "principal_values": [-225.2, 39.1, 44.1]}, {"atom": "O231", "isotope": "O-17", "isotropic": -43.2, "principal_values": [-209.8, 37.5, 42.6]}, {"atom": "O260", "isotope": "O-17", "isotropic": -3.8, "principal_values": [-9.6, -0.9, -0.9]}, {"atom": "Zn57", "isotope": "Zn-67", "isotropic": -7.5, "principal_values": [-8.8, -8.0, -5.6]}], "included_correction_for_periodic_images_eV": 0.13, "near_atoms_angstrom": {"Ga264": [0.06, -0.01, -0.05], "O255": [-1.7, -0.28, 0.73], "O242": [0.83, -1.22, 1.33], "O99": [0.02, 1.55, 1.28], "O224": [-0.32, -1.29, -1.5], "O69": [-0.81, 1.43, -1.27], "O94": [1.88, 0.49, -0.75], "Zn54": [-2.04, 1.66, 0.39], "In17": [0.91, 0.24, 2.84], "Hf153": [-1.27, 0.26, -2.9], "O229": [2.48, -2.0, -1.05], "Hf179": [1.58, -3.03, 0.52], "Hf178": [1.28, -1.84, -2.74], "Hf151": [-3.45, -0.93, 0.19], "O108": [-0.5, -3.59, 0.51], "O202": [3.29, 0.42, 1.66], "Hf171": [2.76, 2.18, -1.21], "Hf173": [3.73, -0.76, -0.13], "Zn45": [-0.18, -2.56, 2.96], "O249": [-0.52, -0.85, 3.99], "O105": [1.05, 2.16, 3.56], "O260": [-4.14, 1.11, 0.58], "O198": [1.6, -3.33, 3.05], "O231": [4.58, 0.3, 1.73], "O189": [2.22, -0.47, 4.4], "O257": [-1.58, -3.9, 3.01], "O126": [-3.45, -1.06, 4.55], "Zn57": [-5.06, 2.23, 1.8], "Zn30": [-5.21, -0.75, 3.65], "O226": [4.83, -2.41, 3.55], "O141": [5.44, 3.8, 0.76], "O134": [5.09, 0.82, 4.43], "O90": [-5.1, 3.24, 3.43]}}, "change of HSE06's formation energy in a cell of twice the area, eV": 0.03}, {"charge": "+1", "formation_energy_eV": {"HSE06": 4.85, "HISS": 4.79, "r²SCAN": 6.0}, "in_HSE06": {"net_spin_moment_mu_B": 0, "atoms": [{"atom": "Ga264", "bonds_angstrom": {"O255": 1.927, "O99": 1.952, "O224": 1.989, "O242": 2.013, "O94": 2.023, "O69": 2.141}, "iao_charge": 0.98}, {"atom": "Zn30", "bonds_angstrom": {"O134": 1.887, "O226": 1.925, "O126": 2.084}, "bond_angles_degrees": [100.3, 104.9, 126.3], "iao_charge": 1.49, "iao_charge_in_the_clean_stack": 1.5}, {"atom": "O231", "bonds_angstrom": {"O202": 1.454, "Zn57": 2.073, "Hf173": 2.243}, "bond_angles_degrees": [64.7, 112.9, 123.5], "iao_charge": -0.61, "iao_charge_in_the_clean_stack": -1.08}, {"atom": "Zn54", "bonds_angstrom": {"O255": 1.963, "O206": 2.008, "O69": 2.058, "O260": 2.088}, "bond_angles_degrees": [80.3, 84.4, 86.5, 86.9, 133.8, 151.8], "iao_charge": 1.55, "iao_charge_in_the_clean_stack": 1.54}, {"atom": "O99", "bonds_angstrom": {"Ga264": 1.952, "Hf155": 2.025, "In17": 2.201}, "bond_angles_degrees": [94.2, 97.5, 155.3], "iao_charge": -0.84, "iao_charge_in_the_clean_stack": -0.88}], "new_bonds_angstrom": {"In17–O99": 2.2, "O69–Ga264": 2.14, "O82–Hf152": 2.78, "O94–Hf173": 2.36, "O94–Ga264": 2.02, "O99–Ga264": 1.95, "Hf179–O198": 2.76, "O202–O231": 1.45, "O224–Ga264": 1.99, "O242–Ga264": 2.01, "O255–Ga264": 1.93}, "broken_bonds_angstrom": {"Zn30–O231": 2.3, "Zn54–O99": 2.63}, "largest_move_of_a_host_atom_angstrom": {"within 5 Å": 1.13, "beyond": 0.64}, "localised_orbitals": [{"eV": 0.16, "spin": "both", "filling": 1.0, "share_on_the_near_atoms": 0.34, "largest_shares": {"O231": 0.27, "O202": 0.24, "O260": 0.07, "O134": 0.04}}], "included_correction_for_periodic_images_eV": 0.01, "near_atoms_angstrom": {"Ga264": [0.01, -0.01, 0.02], "O255": [-1.76, -0.2, 0.74], "O99": [0.22, 1.46, 1.29], "O224": [-0.35, -1.28, -1.47], "O94": [1.8, 0.46, -0.81], "O242": [0.76, -1.31, 1.36], "O69": [-0.85, 1.48, -1.26], "Zn54": [-2.21, 1.66, 0.28], "In17": [1.2, 0.21, 2.81], "Hf153": [-1.29, 0.28, -2.88], "O229": [2.5, -1.96, -1.01], "Hf179": [1.58, -3.02, 0.5], "Hf178": [1.29, -1.8, -2.69], "O202": [3.14, 0.49, 1.62], "Hf171": [2.67, 2.12, -1.24], "Hf151": [-3.51, -0.92, 0.17], "O108": [-0.54, -3.62, 0.45], "Hf173": [3.7, -0.69, -0.01], "Hf155": [0.91, 3.25, 1.93], "O206": [-2.94, 3.04, -0.98], "O260": [-4.21, 1.11, 0.51], "O231": [4.56, 0.3, 1.82], "O126": [-3.44, -1.0, 4.43], "Zn57": [-5.36, 2.07, 1.76], "Zn30": [-5.31, -0.69, 3.57], "O226": [4.85, -2.42, 3.57], "O134": [5.12, 0.83, 4.53]}}, "change of HSE06's formation energy in a cell of twice the area, eV": 0.0, "higher_forms_without_the_electronic_search": {"r²SCAN": [{"eV_higher": 1.47, "net_spin_moment_mu_B": 0, "new_bonds_angstrom": {"In17–O99": 2.24, "O69–Ga264": 2.3, "O94–Ga264": 2.05, "O99–Ga264": 1.9, "Hf151–O231": 2.35, "Hf179–O198": 2.67, "O224–Ga264": 1.96, "O242–Ga264": 2.01, "O255–Ga264": 1.93}, "broken_bonds_angstrom": {"Zn54–O99": 2.88, "O119–Hf171": 3.09}}, {"eV_higher": 1.88, "net_spin_moment_mu_B": 0, "new_bonds_angstrom": {"O69–Hf151": 2.23, "O69–O255": 1.49, "O94–Hf153": 2.23, "O94–Ga264": 1.9, "O99–Ga264": 2.0, "Hf171–O202": 2.63, "Hf172–O250": 2.22, "O202–Ga264": 1.99, "O242–Ga264": 2.01, "O255–Ga264": 1.93}, "broken_bonds_angstrom": {"Zn54–O255": 2.71, "O69–Hf144": 3.76, "O70–Hf153": 3.38, "O71–Hf172": 2.88, "O75–Hf165": 3.13, "O94–Hf178": 3.1, "O119–Hf171": 3.12, "Hf161–O251": 2.87, "Hf172–O251": 3.22}}]}}, {"charge": "0", "formation_energy_eV": {"HSE06": 7.3, "HISS": 7.79, "r²SCAN": 7.26}, "in_HSE06": {"net_spin_moment_mu_B": 1, "atoms": [{"atom": "Ga264", "bonds_angstrom": {"O255": 1.896, "O94": 1.968, "O224": 1.99, "O242": 2.009, "O99": 2.015, "O69": 2.191}, "iao_charge": 0.98}, {"atom": "O202", "bonds_angstrom": {"Hf173": 2.029, "In17": 2.121}, "bond_angles_degrees": [131.5], "iao_charge": -0.64, "iao_charge_in_the_clean_stack": -0.82}, {"atom": "O231", "bonds_angstrom": {"Zn57": 1.985, "Zn30": 1.987, "Hf173": 2.152}, "bond_angles_degrees": [105.4, 119.9, 134.7], "iao_charge": -0.92, "iao_charge_in_the_clean_stack": -1.08}], "new_bonds_angstrom": {"In17–O99": 2.35, "O69–Ga264": 2.19, "O94–Hf173": 2.63, "O94–Ga264": 1.97, "O99–Ga264": 2.02, "Hf179–O198": 2.72, "O224–Ga264": 1.99, "O242–Ga264": 2.01, "O255–Ga264": 1.9}, "largest_move_of_a_host_atom_angstrom": {"within 5 Å": 0.85, "beyond": 0.2}, "hirshfeld_spins": {"O202": 0.5, "O231": 0.44}, "hyperfine_couplings_MHz": [{"atom": "O202", "isotope": "O-17", "isotropic": -77.6, "principal_values": [-248.5, 6.9, 8.9]}, {"atom": "O231", "isotope": "O-17", "isotropic": -75.0, "principal_values": [-227.9, 0.9, 2.0]}, {"atom": "In17", "isotope": "In-115", "isotropic": -63.2, "principal_values": [-68.6, -66.8, -54.3]}, {"atom": "Hf173", "isotope": "Hf-177", "isotropic": -21.2, "principal_values": [-22.2, -21.4, -20.0]}], "included_correction_for_periodic_images_eV": 0.0, "near_atoms_angstrom": {"Ga264": [0.0, 0.0, 0.0], "O255": [-1.75, -0.23, 0.68], "O94": [1.66, 0.56, -0.9], "O224": [-0.36, -1.27, -1.49], "O242": [0.71, -1.29, 1.36], "O99": [-0.01, 1.57, 1.26], "O69": [-0.89, 1.52, -1.31], "Zn54": [-2.07, 1.73, 0.36], "In17": [1.18, 0.26, 2.8], "Hf153": [-1.26, 0.3, -2.91], "O229": [2.5, -1.81, -0.93], "O202": [2.86, 0.6, 1.54], "Hf179": [1.62, -2.96, 0.52], "Hf178": [1.33, -1.75, -2.64], "Hf151": [-3.52, -0.89, 0.15], "Hf171": [2.65, 2.14, -1.26], "O108": [-0.51, -3.6, 0.44], "Hf173": [3.78, -0.59, 0.17], "O231": [4.99, 0.17, 1.79], "Zn57": [-5.33, 2.03, 1.73], "Zn30": [-5.36, -0.58, 3.51]}}, "change of HSE06's formation energy in a cell of twice the area, eV": -0.06, "higher_forms_without_the_electronic_search": {"r²SCAN": [{"eV_higher": 0.06, "net_spin_moment_mu_B": 1, "new_bonds_angstrom": {"In17–O99": 2.35, "Zn59–O122": 2.3, "O82–Hf152": 2.55, "O94–Hf153": 2.33, "O94–Ga264": 1.91, "O133–Hf144": 2.23, "Hf158–O200": 2.78, "Hf171–O202": 2.18, "O224–Ga264": 1.89, "O242–Ga264": 1.9, "O255–Ga264": 1.82}, "broken_bonds_angstrom": {"O75–Hf165": 3.18, "O119–Hf171": 3.47, "Hf144–O200": 3.3}}]}}, {"charge": "−1", "formation_energy_eV": {"HSE06": 8.6, "HISS": 9.47, "r²SCAN": 7.84}, "in_HSE06": {"net_spin_moment_mu_B": 0, "atoms": [{"atom": "Ga264", "bonds_angstrom": {"O255": 1.839, "O94": 1.939, "O242": 1.957, "O224": 1.978, "O99": 2.226}, "iao_charge": 1.0}, {"atom": "O70", "bonds_angstrom": {"Hf177": 2.046, "Hf151": 2.158, "Hf157": 2.33}, "bond_angles_degrees": [102.3, 103.4, 141.4], "iao_charge": -0.83, "iao_charge_in_the_clean_stack": -0.83}, {"atom": "Hf153", "bonds_angstrom": {"O69": 1.999, "O115": 2.026, "O194": 2.067, "O184": 2.096, "O200": 2.159, "O94": 2.421, "O224": 2.569}, "iao_charge": 1.55, "iao_charge_in_the_clean_stack": 1.52}, {"atom": "O75", "bonds_angstrom": {"Hf171": 2.098, "Hf159": 2.112, "Hf163": 2.127}, "bond_angles_degrees": [104.2, 110.7, 125.4], "iao_charge": -0.8, "iao_charge_in_the_clean_stack": -0.8}, {"atom": "Hf165", "bonds_angstrom": {"O227": 2.012, "O119": 2.015, "O112": 2.045, "O96": 2.087, "O114": 2.172, "O82": 2.189}, "iao_charge": 1.54, "iao_charge_in_the_clean_stack": 1.54}, {"atom": "O119", "bonds_angstrom": {"Hf165": 2.015, "Hf152": 2.04, "Hf180": 2.057}, "bond_angles_degrees": [98.1, 118.4, 141.5], "iao_charge": -0.73, "iao_charge_in_the_clean_stack": -0.77}, {"atom": "Hf171", "bonds_angstrom": {"O94": 1.978, "O88": 2.056, "O75": 2.098, "O248": 2.15, "O247": 2.192, "O202": 2.293}, "iao_charge": 1.61, "iao_charge_in_the_clean_stack": 1.5}, {"atom": "Hf144", "bonds_angstrom": {"O69": 2.004, "O187": 2.03, "O206": 2.131, "O212": 2.162, "O186": 2.192, "O133": 2.308, "O247": 2.352}, "iao_charge": 1.53, "iao_charge_in_the_clean_stack": 1.59}], "new_bonds_angstrom": {"Zn59–O122": 2.27, "O82–Hf152": 2.61, "O94–Hf153": 2.42, "O94–Ga264": 1.94, "O99–Ga264": 2.23, "O133–Hf144": 2.31, "Hf158–O200": 2.76, "Hf171–O202": 2.29, "O224–Ga264": 1.98, "O242–Ga264": 1.96, "O255–Ga264": 1.84}, "broken_bonds_angstrom": {"O70–Hf153": 2.88, "O75–Hf165": 3.14, "O119–Hf171": 3.47, "Hf144–O200": 3.28}, "largest_move_of_a_host_atom_angstrom": {"within 5 Å": 0.71, "beyond": 0.67}, "included_correction_for_periodic_images_eV": 0.04, "near_atoms_angstrom": {"Ga264": [-0.03, -0.3, -0.02], "O94": [0.94, 0.41, -1.54], "O255": [-1.78, -0.36, 0.55], "O99": [-0.2, 1.6, 1.13], "O242": [0.63, -1.47, 1.41], "O224": [-0.41, -1.6, -1.46], "O202": [2.27, 0.61, 0.8], "O69": [-1.22, 1.75, -1.51], "Zn54": [-2.09, 1.61, 0.32], "In17": [1.18, 0.21, 2.64], "O229": [2.43, -1.69, -0.84], "Hf171": [2.28, 1.81, -1.16], "Hf153": [-1.02, 0.39, -2.96], "Hf178": [1.35, -1.81, -2.6], "Hf179": [1.61, -3.06, 0.44], "Hf151": [-3.59, -0.97, 0.11], "O108": [-0.52, -3.72, 0.35], "O88": [2.16, 3.3, 0.25], "O247": [0.96, 3.29, -2.08], "O70": [-3.63, 0.04, -1.8], "O194": [0.46, -0.6, -4.01], "O186": [-0.26, 4.31, 0.1], "Hf144": [-1.32, 3.74, -1.73], "O184": [-2.19, -1.25, -3.55], "O248": [4.25, 0.98, -0.92], "O206": [-3.17, 3.06, -0.93], "O200": [-0.06, 1.91, -4.15], "O75": [3.05, 2.2, -3.07], "O115": [-2.47, 1.21, -4.12], "Hf177": [-4.85, 1.64, -1.46], "Hf152": [1.39, 5.13, -1.11], "Hf159": [1.59, 3.13, -4.28], "Hf157": [-3.97, -0.38, -4.07], "O187": [-2.23, 3.94, -3.53], "O133": [-2.29, -5.4, -0.78], "Hf163": [3.95, 0.77, -4.36], "O212": [-0.27, -5.49, -2.41], "Hf180": [3.63, 4.7, 0.98], "O119": [3.42, 5.08, -1.03], "O112": [4.51, -3.97, -2.61], "O82": [2.39, 5.02, -3.52], "O227": [5.4, 3.47, -1.87], "Hf165": [4.45, 4.99, -2.77], "O114": [-4.5, -5.47, -2.31], "O96": [5.38, 5.03, -4.63]}}, "change of HSE06's formation energy in a cell of twice the area, eV": -0.01, "higher_forms_without_the_electronic_search": {"HSE06": [{"eV_higher": 0.05, "net_spin_moment_mu_B": 0, "new_bonds_angstrom": {"In17–O99": 2.44, "O94–Ga264": 2.01, "O99–Ga264": 2.0, "Hf151–O231": 2.41, "O224–Ga264": 1.96, "O242–Ga264": 1.99, "O255–Ga264": 1.89}, "broken_bonds_angstrom": {"O75–Hf165": 3.0, "O119–Hf171": 3.19, "Hf181–O251": 2.84}}]}}], "to_add_to_HSE06's_formation_energies_eV": {"with Hf from amorphous HfO₂ that is in equilibrium with the element O": -10.39}, "charges_tried_and_not_held": {"HSE06": {"+3": "the charge or a change of bonds went elsewhere in the stack"}, "r²SCAN": {"+3": "a hole lay in the stack's own filled states, wholly or in part"}}, "agreement_of_the_functionals": {"formation_energies_of_one_sign": "4 of 4"}, "run_times": ["r²SCAN relaxation in our DFT code, 20 runs (263 atoms): 108 to 3,102 s each on 16 vCPUs (AMD EPYC, Intel Xeon, Intel Xeon 6975P-C).", "search of the defect's forms with the learned potential PET-MAD, 2 runs (263 atoms): 290 to 465 s each on 16 vCPUs (AMD EPYC, Intel Xeon).", "r²SCAN single point with a search for lower states in our DFT code, 5 runs (263 atoms): 173 to 278 s each on 32 vCPUs (AMD EPYC).", "r²SCAN rough single points on the proposed forms in our DFT code, 4 runs (263 atoms): 184 to 281 s each on 16 vCPUs (AMD EPYC, Intel Xeon 6975P-C).", "relaxations with a learned potential, and not DFT, 8 runs (263 atoms): 10 to 24 s each on one shared H100.", "HSE06 relaxation in our DFT code, 2 runs (263 to 526 atoms): 42 to 44 s each on one H200.", "HSE06 single point with a search for lower states in our DFT code (263 atoms): 1,211 s on 32 vCPUs (AMD EPYC).", "HSE06 relaxation in our DFT code, 8 runs (263 atoms): 385 to 5,096 s each on 32 vCPUs (AMD EPYC, Intel Xeon).", "HSE06 single point with a search for lower states in our DFT code, 7 runs (263 atoms): 64 to 178 s each on one H100.", "HISS single point with a search for lower states in our DFT code, 4 runs (263 atoms): 81 to 102 s each on one H100.", "HISS single point with a search for lower states in our DFT code (263 atoms): 1,617 s on 32 vCPUs (AMD EPYC).", "TASK single point with a search for lower states in our DFT code, 4 runs (263 atoms): 19 to 23 s each on one H100.", "TASK single point with a search for lower states in our DFT code (263 atoms): 174 s on 32 vCPUs (AMD EPYC).", "r²SCAN relaxation in our DFT code (263 atoms): 17 s on one H100.", "HSE06 relaxation in our DFT code, 4 runs (526 atoms): 86 to 248 s each on one H100."]}